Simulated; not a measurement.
{"formula": "Ag2MgAlTe4", "space_group": "I-4", "property": "relaxed structure and formation energy", "method": {"name": "r²SCAN+rVV10", "program": "dft"}, "notes": ["A learned potential took the relaxation's first steps, and DFT finished it. No distortion of lower symmetry was looked for, except any that an order of spins or orbitals brings, so the crystal may be unstable against one.", "The values with spin–orbit coupling rest on a further run, with no atom moved. All the others leave it out.", "The hull is built from a list of measured and predicted phases of these elements, in the same method. Most of those were relaxed by a learned potential and then loosely by DFT, which in a few left the potential's cell as it was.", "In our tests the cohesive energies of 22 transition metals missed by 0.4 eV per atom on average, and a compound carries its elements' errors in proportion.", "The states at the Fermi level are averaged over about 0.1 eV.", "A label such as Ag1 counts that element's sites, in the structure's order.", "The formation energy is relative to fcc Ag, hcp Mg, fcc Al and trigonal Te.", "Our list of phases has no other structure of this formula, so none was compared."], "values": {"formation_energy_eV_per_atom": -0.397, "energy_above_hull_meV_per_atom": 80, "cohesive_energy_eV_per_atom": 3.14, "band_gap_eV": 0.0, "states_at_fermi_level_per_eV_per_atom": 0.86, "unenhanced_sommerfeld_coefficient_mJ_per_K2_per_mol_of_atoms": 2.04, "density_g_per_cm3": 5.17, "volume_Å3_per_atom": 31.19, "magnetic_order": "none", "formation_energy_with_spin_orbit_eV_per_atom": -0.397, "band_gap_with_spin_orbit_eV": 0.0, "states_at_fermi_level_with_spin_orbit_per_eV_per_atom": 0.74, "dimensions_of_bonding": 3, "is_polar": false, "nearest_neighbours_Å": {"Al–Te": 2.62, "Ag–Te": 2.75, "Mg–Te": 2.78}, "neighbours": {"Ag1": "4 Te at 2.75 Å [AgTe₄ tetrahedron]", "Ag2": "4 Te at 2.77 Å [AgTe₄ tetrahedron, angles 107 to 115°]", "Mg": "4 Te at 2.78 Å [MgTe₄ tetrahedron]", "Al": "4 Te at 2.62 Å [AlTe₄ tetrahedron]", "Te": "1 Al at 2.62 Å, 2 Ag at 2.75 and 2.77 Å and 1 Mg at 2.78 Å"}, "lowest_mixture_of_other_formulas": [{"formula": "AgAlTe2", "space_group": "I-42d", "share_of_atoms": 0.5, "formation_energy_eV_per_atom": -0.398, "structure_is_from": "the Materials Project"}, {"formula": "Ag2Te", "space_group": "P2_1/c", "share_of_atoms": 0.188, "formation_energy_eV_per_atom": -0.081, "structure_is_from": "the Materials Project"}, {"formula": "MgTe2", "space_group": "Pa-3", "share_of_atoms": 0.188, "formation_energy_eV_per_atom": -0.716, "structure_is_from": "the Materials Project"}, {"formula": "MgTe", "space_group": "P6_3mc", "share_of_atoms": 0.125, "formation_energy_eV_per_atom": -1.029, "structure_is_from": "the Materials Project"}], "energy_above_that_mixture_meV_per_atom": 80}, "structure": {"cell": {"a": 6.362, "c": 12.329}, "sites": [["Ag", "2a", 0, 0, 0], ["Ag", "2c", 0, 0.5, 0.25], ["Mg", "2b", 0, 0, 0.5], ["Al", "2d", 0, 0.5, 0.75], ["Te", "8g", 0.2382, 0.2577, 0.8703]], "relaxed_in": "r²SCAN+rVV10", "before_relaxation": {"source": "a calculated one from the Alexandria database", "space_group": "I-4", "cell": {"a": 6.411, "c": 12.621}, "sites": [["Ag", "2a", 0, 0, 0], ["Ag", "2c", 0, 0.5, 0.25], ["Mg", "2b", 0, 0, 0.5], ["Al", "2d", 0, 0.5, 0.75], ["Te", "8g", 0.2379, 0.258, 0.8701]]}}, "notes_on_the_results": {"notes": ["Through its 4 Te, each Ag shares corners with 4 Ag (Ag–Te–Ag 107°), 4 Mg and 4 Al. Through its 4 Te, Mg shares corners with 8 Ag and 4 Al. Through its 4 Te, Al shares corners with 8 Ag and 4 Mg.", "No lower state came from starting with parallel or opposed spins."], "on_the_method": {"known_error": "On compounds with a large volume per atom in our tests, it missed measured formation enthalpies by 0.06 eV per atom and volumes by 1.7% on average. Its competing phases and elements may have used any of our builds. Put on one zero, their energies agreed within 0.13 meV per atom in nine of ten, but about one magnetic run in fifty ended in another state."}}, "run_times": {"relaxation_and_ground_state": ["The learned potential PET-MAD, first guess at the structure, which DFT may not use (8 atoms): 15 s on 4 vCPUs (AMD EPYC).", "r²SCAN+rVV10 single point, 6 runs (8 atoms): from 10 s (128 k-points, light settings) to 20 s (128 k-points, spin-polarised, light settings) on 4 vCPUs (AMD EPYC), summing to 1.7 min.", "r²SCAN+rVV10 single point, 4 runs: from 9 s (8 atoms, 432 k-points) to 22 s (16 atoms, 64 k-points, spin-polarised, light settings) on 16 vCPUs (AMD EPYC), summing to 69 s.", "r²SCAN+rVV10 relaxation (8 atoms, 144 k-points, 5 steps): 12 s on 16 vCPUs (AMD EPYC).", "r²SCAN+rVV10 single point with band energies (8 atoms, 200 k-points, bands at 144 k-points): 17 s on 16 vCPUs (AMD EPYC).", "r²SCAN+rVV10 single point with density of states (8 atoms, 75 k-points, 600-point k-mesh for the density of states): 10 s on 16 vCPUs (AMD EPYC).", "r²SCAN+rVV10+SOC single point with density of states (8 atoms, 75 k-points, 600-point k-mesh for the density of states): 26 s on 16 vCPUs (AMD EPYC).", "Together these used 44 vCPU-minutes."]}}